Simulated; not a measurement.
{"series": "Loss of a proton from Pb(II) with 1 × L, at a net charge of 0", "what_changes": "the ligand L", "about": "These values are gathered from the members' own records, and the series may have further members that aren't given here. A pair of members is compared in the methods that have both. The methods disagree on it if two put it in opposite orders, each by more than any stated margin, and it's otherwise too close to tell if one is within that margin. Signs are counted likewise. A percentage is null where the mean size is within the margin. Agreement between methods doesn't show that they're right.", "quantities": [{"quantity": "pKa, with 12 outer waters", "methods_and_checks": ["Single points in def2-TZVPD and SMD water, with any CCSD(T) in a local approximation (DLPNO) and near its basis limit, on B3LYP-D4's structures and vibrations of the lowest forms that a learned potential proposed, at 25 °C. Any CCSD(T) has ωB97M-V's outer waters. All methods share their arrangements, which scatter by about 6 kJ/mol a solute, so small differences between members may be chance. Against 183 pKa values of complexes and oxoacids that were measured, or follow from measured constants, ωB97M-V's values with 12 outer waters were 1.6 powers of ten off on average (26% of their mean size), with a mean error of −0.3. The other methods' average misses were: PBE0-D3(BJ) 2.2, r²SCAN-D4 2.6, CCSD(T) 2.1 (on 81). Between like-charged cases that differ only in the ion or the ligand, the 1548 changes were off by 55% of their measured mean size, and 90% of the 1221 of a power of ten or more had the right sign. Within one oxidation state, the 563 changes were off by 80% of their measured mean size, and 85% of the 362 of a power of ten or more had the right sign. The check of ωB97M-V, whose marks were 2 powers of ten, 50% and 85%, was missed. "], "members": [{"member": "1-hydroxyethane-1,1-diphosphonate", "note": "[Pb(C₂H₆O₇P₂)(H₂O)₃] ⇌ [Pb(C₂H₅O₇P₂)(H₂O)₃]⁻ + H⁺.", "ωB97M-V": 3.8, "PBE0-D3(BJ)": 3.7, "r²SCAN-D4": 3.0}, {"member": "L-tartrate", "note": "[Pb(C₄H₄O₆)(H₂O)₂] ⇌ [Pb(C₄H₃O₆)(H₂O)₂]⁻ + H⁺.", "ωB97M-V": 4.7, "PBE0-D3(BJ)": 5.6, "r²SCAN-D4": 3.9}, {"member": "catecholate", "note": "[Pb(C₆H₄O₂)(H₂O)₂] ⇌ [Pb(C₆H₄O₂)(OH)]⁻ + H₂O + H⁺.", "ωB97M-V": 10.4, "PBE0-D3(BJ)": 9.0, "r²SCAN-D4": 8.4, "CCSD(T)": 10.6}, {"member": "citrate", "note": "[Pb(C₆H₆O₇)(H₂O)₅] ⇌ [Pb(C₆H₅O₇)(H₂O)₂]⁻ + 3 H₂O + H⁺.", "ωB97M-V": 3.1, "PBE0-D3(BJ)": 1.4, "r²SCAN-D4": 1.9}, {"member": "malonate", "note": "[Pb(C₃H₂O₄)(H₂O)₃] + 2 H₂O ⇌ [Pb(C₃H₂O₄)(OH)(H₂O)₄]⁻ + H⁺.", "ωB97M-V": 9.8, "PBE0-D3(BJ)": 10.2, "r²SCAN-D4": 7.8}, {"member": "oxalate", "note": "[Pb(C₂O₄)(H₂O)₃] ⇌ [Pb(C₂O₄)(OH)(H₂O)₂]⁻ + H⁺.", "ωB97M-V": 8.0, "PBE0-D3(BJ)": 7.5, "r²SCAN-D4": 5.9}, {"member": "sulfate", "note": "[Pb(SO₄)(H₂O)₃] + H₂O ⇌ [Pb(SO₄)(OH)(H₂O)₃]⁻ + H⁺.", "ωB97M-V": 7.8, "PBE0-D3(BJ)": 7.5, "r²SCAN-D4": 6.2}], "agreement": {"margin": 0.5, "all methods": {"on_each_member's_sign": {"agree": 7, "disagree": 0}, "on_each_pair's_order": {"agree": 19, "disagree": 1, "too_close_to_tell": 1}}, "PBE0-D3(BJ) against ωB97M-V": {"on_each_member's_sign": {"agree": 7, "disagree": 0}, "on_each_pair's_order": {"agree": 19, "disagree": 1, "too_close_to_tell": 1}, "mean_difference": -0.386, "mean_absolute_difference_as_percent_of_the_mean_size": 11.1, "mean_absolute_difference_in_changes_between_members_as_percent_of_their_mean_size": 31.7}, "r²SCAN-D4 against ωB97M-V": {"on_each_member's_sign": {"agree": 7, "disagree": 0}, "on_each_pair's_order": {"agree": 20, "disagree": 0, "too_close_to_tell": 1}, "mean_difference": -1.5, "mean_absolute_difference_as_percent_of_the_mean_size": 22.1, "mean_absolute_difference_in_changes_between_members_as_percent_of_their_mean_size": 19.1}}}, {"quantity": "pKa, with no outer waters", "methods_and_checks": ["Single points in def2-TZVPD and SMD water, with any CCSD(T) in a local approximation (DLPNO) and near its basis limit, on B3LYP-D4's structures and vibrations of the lowest forms that a learned potential proposed, at 25 °C. Each species' form was chosen by ωB97M-V, allowing for outer waters, and so needn't be its lowest without them, or in another method. Against 184 pKa values of complexes and oxoacids that were measured, or follow from measured constants, ωB97M-V's values with no outer waters were 3.7 powers of ten off on average (61% of their mean size), with a mean error of −1.6. The other methods' average misses were: PBE0-D3(BJ) 3.7, r²SCAN-D4 3.6, LC-ωPBE-D3(BJ) 3.8, CCSD(T) 4.3 (on 98). Between like-charged cases that differ only in the ion or the ligand, the 1583 changes were off by 91% of their measured mean size, and 87% of the 1256 of a power of ten or more had the right sign. Within one oxidation state, the 564 changes were off by 118% of their measured mean size, and 85% of the 363 of a power of ten or more had the right sign. The check of ωB97M-V, whose marks were 2 powers of ten, 50% and 85%, was missed. "], "members": [{"member": "1-hydroxyethane-1,1-diphosphonate", "note": "[Pb(C₂H₆O₇P₂)(H₂O)₃] ⇌ [Pb(C₂H₅O₇P₂)(H₂O)₃]⁻ + H⁺.", "ωB97M-V": 5.7, "PBE0-D3(BJ)": 8.4, "r²SCAN-D4": 6.9, "LC-ωPBE-D3(BJ)": 8.2}, {"member": "L-tartrate", "note": "[Pb(C₄H₄O₆)(H₂O)] ⇌ [Pb(C₄H₃O₆)(H₂O)]⁻ + H⁺.", "ωB97M-V": 7.3, "PBE0-D3(BJ)": 9.4, "r²SCAN-D4": 7.7, "LC-ωPBE-D3(BJ)": 10.0, "CCSD(T)": 8.8}, {"member": "catecholate", "note": "[Pb(C₆H₄O₂)(H₂O)₂] ⇌ [Pb(C₆H₄O₂)(OH)]⁻ + H₂O + H⁺.", "ωB97M-V": 9.9, "PBE0-D3(BJ)": 12.2, "r²SCAN-D4": 10.9, "LC-ωPBE-D3(BJ)": 12.3, "CCSD(T)": 11.7}, {"member": "citrate", "note": "[Pb(C₆H₆O₇)(H₂O)₅] ⇌ [Pb(C₆H₅O₇)(H₂O)₂]⁻ + 3 H₂O + H⁺.", "ωB97M-V": -2.0, "PBE0-D3(BJ)": 1.4, "r²SCAN-D4": 1.4, "LC-ωPBE-D3(BJ)": -1.2}, {"member": "malonate", "note": "[Pb(C₃H₂O₄)(H₂O)₃] ⇌ [Pb(C₃H₂O₄)(OH)(H₂O)₂]⁻ + H⁺.", "ωB97M-V": 10.2, "PBE0-D3(BJ)": 13.0, "r²SCAN-D4": 11.2, "LC-ωPBE-D3(BJ)": 13.0, "CCSD(T)": 11.4}, {"member": "oxalate", "note": "[Pb(C₂O₄)(H₂O)₂] ⇌ [Pb(C₂O₄)(OH)(H₂O)]⁻ + H⁺.", "ωB97M-V": 9.2, "PBE0-D3(BJ)": 11.7, "r²SCAN-D4": 10.0, "LC-ωPBE-D3(BJ)": 12.0, "CCSD(T)": 11.3}, {"member": "sulfate", "note": "[Pb(SO₄)(H₂O)₃] ⇌ [Pb(SO₄)(OH)(H₂O)]⁻ + H₂O + H⁺.", "ωB97M-V": 7.4, "PBE0-D3(BJ)": 9.6, "r²SCAN-D4": 8.9, "LC-ωPBE-D3(BJ)": 9.4, "CCSD(T)": 7.9}], "agreement": {"margin": 0.5, "all methods": {"on_each_member's_sign": {"agree": 6, "disagree": 1}, "on_each_pair's_order": {"agree": 17, "disagree": 1, "too_close_to_tell": 3}}, "PBE0-D3(BJ) against ωB97M-V": {"on_each_member's_sign": {"agree": 6, "disagree": 1}, "on_each_pair's_order": {"agree": 18, "disagree": 0, "too_close_to_tell": 3}, "mean_difference": 2.57, "mean_absolute_difference_as_percent_of_the_mean_size": 34.8, "mean_absolute_difference_in_changes_between_members_as_percent_of_their_mean_size": 11.7}, "r²SCAN-D4 against ωB97M-V": {"on_each_member's_sign": {"agree": 6, "disagree": 1}, "on_each_pair's_order": {"agree": 19, "disagree": 0, "too_close_to_tell": 2}, "mean_difference": 1.33, "mean_absolute_difference_as_percent_of_the_mean_size": 18.0, "mean_absolute_difference_in_changes_between_members_as_percent_of_their_mean_size": 22.6}, "LC-ωPBE-D3(BJ) against ωB97M-V": {"on_each_member's_sign": {"agree": 7, "disagree": 0}, "on_each_pair's_order": {"agree": 18, "disagree": 0, "too_close_to_tell": 3}, "mean_difference": 2.29, "mean_absolute_difference_as_percent_of_the_mean_size": 30.9, "mean_absolute_difference_in_changes_between_members_as_percent_of_their_mean_size": 16.8}, "CCSD(T) against ωB97M-V": {"on_each_member's_sign": {"agree": 5, "disagree": 0}, "on_each_pair's_order": {"agree": 6, "disagree": 0, "too_close_to_tell": 4}, "mean_difference": 1.42, "mean_absolute_difference_as_percent_of_the_mean_size": 16.1, "mean_absolute_difference_in_changes_between_members_as_percent_of_their_mean_size": 45.8}}}]}